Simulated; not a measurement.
{"formula": "LaVO4", "space_group": "P2_1/c", "property": "the gap in a hybrid whose exact exchange follows the crystal's screening at every distance", "method": {"name": "a range-separated dielectric-dependent hybrid, starting from the crystal as relaxed in r²SCAN", "program": "dft", "run_in": "DD-RSH-CAM with spin–orbit coupling", "in_general": "DD-RSH-CAM (Chen et al., 2018, Phys. Rev. Materials 2, 073803) has full exact exchange at short range, and at long range a share 1/ε∞, by r²SCAN. Elements beyond Ni bring spin–orbit coupling, except beside some lanthanides. Zero-point motion is omitted. On 37 semiconductors without O or Cu, at measured cells, its mean error was 0.16 eV, and plain HSE06's 0.22. Many oxides' gaps are 0.5 to 1 eV too wide. The DFT code gives the permittivity, the screening and the levels. Our own scripts fit the range, and find the band edges, taking levels between the k-mesh's points from a like hybrid of shorter range.", "caveats": ["Where a band edge is made of d levels whose shell isn't full, DD-RSH-CAM's gap can be far too wide: by 1 to 3 eV in the monoxides from MnO to NiO (Liu et al., 2020, J. Phys.: Condens. Matter 32, 015502). In our tests it is 0.7 eV too wide in TiO₂, whose shell is empty, and in LiCoO₂, whose cobalt has no moment, it is 6.5 eV where HSE06 gives 4.2."]}, "notes": ["The DFT code calculated the crystal as relaxed in r²SCAN, with no atom moved, and made its orbitals self-consistent in the dielectric-dependent hybrid DD-RSH-CAM. Here its share of exact exchange falls from 100% at short range to 23.8% at long range, and the rest is PBE's. The share is half way down when two electrons are 0.34 Å apart.", "Where a band edge is made of d levels whose shell isn't full, DD-RSH-CAM's gap can be far too wide: by 1 to 3 eV in the monoxides from MnO to NiO (Liu et al., 2020, J. Phys.: Condens. Matter 32, 015502). In our tests it is 0.7 eV too wide in TiO₂, whose shell is empty, and in LiCoO₂, whose cobalt has no moment, it is 6.5 eV where HSE06 gives 4.2."], "structure": {"cell": {"a": 6.724, "b": 7.29, "c": 8.4, "beta": 125.73}, "sites": [["La", "4e", 0.1756, 0.1564, 0.2781], ["V", "4e", 0.3138, 0.6649, 0.1988], ["O", "4e", 0.1116, 0.6562, 0.6141], ["O", "4e", 0.1814, 0.0016, 0.7541], ["O", "4e", 0.3424, 0.6054, 0.0181], ["O", "4e", 0.391, 0.2202, 0.1183]], "relaxed_in": "r²SCAN", "starting_structure": "a measured one from the Crystallography Open Database"}, "values": {"band_gap_by_DD-RSH-CAM_in_eV": 6.68, "excess_of_the_least_direct_gap_over_the_band_gap_by_DD-RSH-CAM_in_eV": 0.12, "electronic_permittivity_by_r²SCAN": 4.2, "inverse_range_of_the_screening_in_Å⁻¹": 1.39}, "notes_on_the_results": {"notes": ["The share at long range is the inverse of the electronic permittivity, which by perturbation theory in r²SCAN is 4.20, the mean of the principal values 3.99, 4.04 and 4.56.", "The inverse range, μ = 1.39 Å⁻¹, is fitted to the screening, as calculated at 1368 wavevectors in the random-phase approximation on r²SCAN's bands.", "Band gap in DD-RSH-CAM, with spin–orbit coupling: 6.68 eV, indirect, from the zone-boundary point k = (0.5, 0, 0) to a point near k = (0.42, 0.38, 0.04). The least direct gap is 6.80 eV, at a point near k = (0.33, 0.11, 0.2). Without the coupling the band gap is 6.69 eV. The change that the coupling makes was found on a coarser k-mesh. Here k is in the reciprocal axes of the conventional cell."]}, "run_times": {"this_calculation": ["r²SCAN DFPT permittivity and Born charges with their ground state (24 atoms, 36 k-points, 36-point k-mesh for the density and further k-points of its own for the field's response): 12 s on 16 vCPUs (AMD EPYC).", "RPA@r²SCAN dielectric matrix at one q-point with its ground state (24 atoms, 2 k-points, 1,394 empty bands, 150 eV screening cutoff): 39 s on 16 vCPUs (AMD EPYC).", "DD-RSH-CAM single point, 2 runs (24 atoms): 44 s (12 k-points) and 60 s (20 k-points) on 16 vCPUs (AMD EPYC).", "DD-RSH-CAM's screened stand-in single point with band energies, 2 runs (24 atoms, bands at 8 k-points): 2.2 min (12 k-points) and 2.2 min (20 k-points) on 16 vCPUs (AMD EPYC).", "r²SCAN+SOC single point with band energies (24 atoms, 3×3×3 k-mesh, with a search for the band edges over many further k-points): 14 s on 16 vCPUs (AMD EPYC).", "DD-RSH-CAM+SOC single point (24 atoms, 12 k-points): 15 min on 16 vCPUs (AMD EPYC).", "DD-RSH-CAM's screened stand-in+SOC single point with band energies (24 atoms, 12 k-points, bands at 4 k-points): 6.6 min on 32 vCPUs (AMD EPYC).", "Together these used 9.5 vCPU-hours."]}}